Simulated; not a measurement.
{"formula": "Y3SnSe6", "space_group": "Cmc2_1", "property": "plasma frequency and Fermi velocity", "method": {"name": "r²SCAN+rVV10", "program": "The DFT code and BoltzTraP2 26.3.1", "known_error": "In our tests on 28 metals, its plasma frequencies missed the measured ones by 13% in the median and were mostly too high, most of all in the magnets Fe and FeSn, at 1.7 and 2.6 times the measured."}, "notes": ["BoltzTraP2 interpolated the bands from 9396 irreducible k-points. The sums over the Fermi surface are at 300 K, without spin–orbit coupling. The plasma frequency is Drude's, unscreened. All electrons are taken to have one mean free path λ, which isn't calculated. Correlations that make electrons heavier are left out."], "caution": "Some of these results are doubtful; see the notes after them.", "values": {"plasma_frequency_eV": 0.99, "rms_fermi_velocity_1e5_m_per_s": 2.49, "resistivity_times_mean_free_path_1e-16_ohm_m2": 143, "lowest_plasma_frequency_eV": 0.25, "highest_plasma_frequency_eV": 1.68, "resistivity_times_mean_free_path_along_best_axis_1e-16_ohm_m2": 52.2, "resistivity_times_mean_free_path_along_worst_axis_1e-16_ohm_m2": null}, "structure": {"cell": {"a": 11.07, "b": 13.79, "c": 6.94}, "sites": [["Y", "4a", 0, 0.094, 0], ["Y", "8b", 0.1859, 0.3981, 0.1097], ["Sn", "4a", 0, 0.3271, 0.6192], ["Se", "4a", 0, 0.2675, 0.2523], ["Se", "4a", 0, 0.492, 0.8749], ["Se", "8b", 0.1657, 0.0348, 0.2998], ["Se", "8b", 0.1673, 0.2351, 0.8213]], "relaxed_in": "r²SCAN+rVV10", "starting_structure": "a calculated one from the Alexandria database"}, "ground_state": {"method": "r²SCAN+rVV10", "program": "dft", "energy_above_hull_meV_per_atom": 70, "magnetic_order": "none"}, "notes_on_the_results": {"notes": ["The plasma frequency is 1.68 eV along c, 0.27 along b and 0.25 along a, with a root mean square of 0.99. On their own k-mesh, these sums have 0.16 states per eV and atom at the Fermi level.", "The resistivity times λ is 52.2 × 10⁻¹⁶ Ω m² along c, 926 along b and 1400 along a, with a harmonic mean of 143. A product of over 999 isn't given as a value, since it is only rough, and the k-mesh's noise can make it far too low.", "Its free electrons move almost only along one direction. Such a metal often opens a gap by a Peierls distortion, which needs a larger cell or less symmetry than the relaxation allows.", "In this method it has few carriers, whose number rests on a slight overlap of the bands, so these figures are only rough.", "The remaining notes are on the crystal's structure and ground state.", "The crystal's relaxation moved far from the starting structure.", "The ground state's bands, in r²SCAN+rVV10, touch or overlap only slightly, and that functional can close a real gap."]}, "run_times": {"this_property": ["r²SCAN+rVV10 single point with band energies, 24 runs (20 atoms, 90 k-points): from 18 s (bands at 39 k-points) to 16 min (bands at 1,044 k-points) on 16 vCPUs, summing to 2.0 h.", "BoltzTraP2, band interpolation and Boltzmann transport, 5 runs (20 atoms, 2 bands): from 2 s (39 irreducible k-points) to 7 s (1,190 irreducible k-points) on 4 vCPUs (Intel Xeon), summing to 15 s.", "BoltzTraP2, band interpolation and Boltzmann transport, 2 runs (20 atoms, 2 bands): 90 s (3,380 irreducible k-points) and 6.1 min (9,396 irreducible k-points) on 32 vCPUs (AMD EPYC).", "Together these used 36 vCPU-hours."]}}